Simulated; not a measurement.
{"formula": "ScMo2Mn9", "space_group": "C2", "property": "relaxed structure and formation energy", "method": {"name": "r²SCAN", "program": "dft", "known_error": "On magnetic metals in our tests, it missed measured formation enthalpies by 0.08 eV per atom and volumes by 2% on average. Its competing phases and elements may have used any of our builds. Put on one zero, their energies agreed within 0.13 meV per atom in nine of ten, but about one magnetic run in fifty ended in another state."}, "notes": ["A learned potential took the relaxation's first steps, and DFT finished it. No distortion of lower symmetry was looked for, except any that an order of spins or orbitals brings, so the crystal may be unstable against one.", "The hull is built from a list of measured and predicted phases of these elements, in the same method. Most of those were relaxed by a learned potential and then loosely by DFT, which in a few left the potential's cell as it was.", "In our tests the cohesive energies of 22 transition metals missed by 0.4 eV per atom on average, and a compound carries its elements' errors in proportion.", "The states at the Fermi level are averaged over about 0.1 eV.", "A label such as Mn1 counts that element's sites, in the structure's order.", "The formation energy is relative to hcp Sc (ferromagnetic in r²SCAN, unlike the real metal; the moments lower that metal by about 40 meV per Sc atom), bcc Mo and antiferromagnetic δ-Mn (lower in r²SCAN than its usual form).", "Our list of phases has no other structure of this formula, so none was compared.", "A non-collinear magnetic order, of which none was calculated, may be lower.", "r²SCAN can give a metal moments that are too large, or that the real one lacks, and can choose the wrong order.", "r²SCAN's large moments on Mn made several metals' volumes over 5% too large in our tests."], "caution": "Some of these results are doubtful; see the notes after them.", "structure": {"cell": {"a": 8.671, "b": 5.001, "c": 8.621, "beta": 109.37}, "sites": [["Sc", "2a", 0, 0, 0], ["Mo", "4c", 0.1473, 0.9783, 0.4403], ["Mn", "2b", 0, 0.5, 0.5], ["Mn", "4c", 0.086, 0.4596, 0.2565], ["Mn", "4c", 0.1612, 0.2144, 0.7381], ["Mn", "4c", 0.1659, 0.5158, 0.9971], ["Mn", "4c", 0.1696, 0.7288, 0.7362]], "relaxed_in": "r²SCAN", "before_relaxation": {"source": "a calculated one from the Alexandria database", "space_group": "R-3m", "cell": {"a": 4.727, "c": 23.463}, "sites": [["Sc", "3a", 0, 0, 0], ["Mo", "6c", 0, 0, 0.1405], ["Mn", "3b", 0, 0, 0.5], ["Mn", "6c", 0, 0, 0.338], ["Mn", "18h", 0.1608, 0.8392, 0.248]]}}, "values": {"formation_energy_eV_per_atom": 0.092, "energy_above_hull_meV_per_atom": 132, "cohesive_energy_eV_per_atom": 3.6, "band_gap_eV": 0.0, "states_at_fermi_level_per_eV_per_atom": 0.64, "unenhanced_sommerfeld_coefficient_mJ_per_K2_per_mol_of_atoms": 1.51, "density_g_per_cm3": 6.89, "volume_Å3_per_atom": 14.69, "magnetic_order": "antiferromagnetic", "kind_of_order_is_decided_in_this_method": true, "net_moment_μB_per_formula_unit": 0.0, "dimensions_of_bonding": 3, "is_polar": true, "nearest_neighbours_Å": {"Mn–Mn": 2.37, "Mo–Mn": 2.79, "Sc–Mn": 2.82}, "neighbours": {"Sc": "18 Mn at 2.82 to 3.41 Å and 2 Mo at 3.58 Å", "Mo": "12 Mn at 2.79 to 3.02 Å, 3 Mo (2 at 3.04 and 1 at 3.05 Å) and 1 Sc at 3.58 Å", "Mn1": "6 Mn (2 at 2.37, 2 at 2.46 and 2 at 2.51 Å) and 6 Mo (2 at 2.84, 2 at 2.93 and 2 at 3.02 Å) [icosahedron]", "Mn2, Mn3 and Mn5": "7 Mn at 2.37 to 2.68 Å, 3 Mo at 2.79 to 2.99 Å and 2 Sc at 3.10 to 3.41 Å [distorted icosahedron]", "Mn4": "9 Mn at 2.48 to 2.89 Å and 3 Sc (1 at 2.82, 1 at 2.89 and 1 at 2.96 Å)"}, "lowest_mixture_of_other_formulas": [{"formula": "Mn", "share_of_atoms": 0.431}, {"formula": "Sc6Mn23", "space_group": "Fm-3m", "share_of_atoms": 0.403, "formation_energy_eV_per_atom": -0.098, "structure_is_by_analogy": true}, {"formula": "Mo", "share_of_atoms": 0.167}], "energy_above_that_mixture_meV_per_atom": 132}, "notes_on_the_results": {"notes": ["The crystal's relaxation began in space group R-3m with 12 atoms in the primitive cell, and didn't keep that symmetry.", "Against the structure on which the magnetic orders were first compared, the lowest one's relaxation strains the crystal by up to 1.8% and shifts atoms by up to 0.17 Å."]}, "run_times": {"relaxation_and_ground_state": ["The learned potential PET-OMat, first guess at the structure, which DFT may not use (12 atoms): 9 s on 4 vCPUs (AMD EPYC).", "r²SCAN single point, 2 runs (12 atoms, spin-polarised): 98 s (256 k-points, light settings) and 3.1 min (64 k-points) on 4 vCPUs (Intel Xeon).", "r²SCAN relaxation, 5 runs (spin-polarised): from 17 s (12 atoms, 256 k-points, 2 steps) to 1.8 min (24 atoms, 120 k-points, 8 steps) on 16 vCPUs, summing to 5.9 min.", "r²SCAN single point, 15 runs (12 atoms, 256 k-points, spin-polarised, light settings): 22 to 49 s each on 4 vCPUs (Intel Xeon), summing to 8.1 min.", "r²SCAN single point, 45 runs (spin-polarised): from 11 s (12 atoms, 256 k-points, light settings) to 2.4 min (24 atoms, 250 k-points) on 16 vCPUs, summing to 28 min.", "r²SCAN single point with band energies (24 atoms, 250 k-points, bands at 210 k-points, spin-polarised): 3.4 min on 16 vCPUs (AMD EPYC).", "Together these used 11 vCPU-hours."]}}